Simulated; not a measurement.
{"formula": "Au2GeTe3", "space_group": "Cmc2_1", "property": "orbital make-up of the electronic states", "method": {"name": "r²SCAN+rVV10, with Löwdin's projections of the states", "program": "our DFT code", "known_error": "In our tests on 61 crystals, our DFT code and VASP agreed within 0.05 eV on a centre and 1 point on a share nine times in ten, but another choice of orbitals often changes a share by 10 to 60% of itself, and typically moves a centre by 0.1 eV, or by 0.3 for an early metal's d and 0.7 for a metal's p."}, "notes": ["Our DFT code projects the states on free atoms' orbitals, made orthogonal by Löwdin's method, and our own script averages over energy, so counts and shares are approximate.", "A shell's centre is the mean energy of the middle 80% of its filled states, over all its element's atoms, and its marks are the means around their 10% and 90% points. Its count includes its share of the bonds, so a formally empty shell has one too.", "Energies are from the Fermi level, and states are counted down to −12 eV, or −17 for Ge 4s, Ge 4p, Te 5s and Te 5p. A shell may have gaps between its marks, so its centre is a mean and needn't be a level. Weight in a distant band can pull a mark far out, and the centre too.", "Densities of states are of both spins, and are converged to about 5%, except beside narrow peaks and in dips. Those at the Fermi level are averaged over about 0.1 eV, so beside a steep edge they take in its tail.", "The rest of the states lies in shells that aren't named, such as most elements' outer s, or in no orbital, as between the atoms. Most metals' empty p shells aren't projected on, so their neighbours' counts and shares take in part of that weight.", "These states are calculated without spin–orbit coupling, which would split Au 5d and Te 5p."], "caution": "The crystal's structure or ground state is in some doubt; see the notes after the results.", "values": {"filled_shells": {"Au 5d": {"electrons_per_atom": 9.7, "centre_eV": -4.37, "lower_mark_eV": -5.5, "upper_mark_eV": -2.3}, "Ge 4s": {"electrons_per_atom": 1.5, "centre_eV": -9.85, "lower_mark_eV": -13.5, "upper_mark_eV": -5.3}, "Ge 4p": {"electrons_per_atom": 2.4, "centre_eV": null, "lower_mark_eV": null, "upper_mark_eV": -1.9}, "Te 5s": {"electrons_per_atom": 1.8, "centre_eV": -12.16, "lower_mark_eV": -13.4, "upper_mark_eV": -6.0}, "Te 5p": {"electrons_per_atom": 4.3, "centre_eV": -3.76, "lower_mark_eV": -6.5, "upper_mark_eV": -0.9}}, "states_at_the_fermi_level_per_eV_per_atom": 0.045, "mean_states_per_eV_per_atom_in_ranges_from_the_fermi_level": {"−1.5 to 0 eV": 0.44, "−0.3 to 0 eV": 0.12, "0 to 0.3 eV": 0.22, "0 to 1.5 eV": 0.24}, "shares_at_the_fermi_level_percent": {"Te 5p": 59, "Au 5d": 13, "Ge 4s": 12, "Ge 4p": 6, "Te 5s": 3, "the rest": 7}, "states_at_the_fermi_level_per_eV_per_atom_of_its_element": {"Au 5d": 0.018, "Ge 4s": 0.032, "Ge 4p": 0.016, "Te 5s": 0.002, "Te 5p": 0.053}}, "structure": {"cell": {"a": 13.098, "b": 7.562, "c": 7.243}, "sites": [["Au", "8b", 0.164, 0.1666, 0], ["Ge", "4a", 0, 0.3368, 0.4723], ["Te", "4a", 0, 0.3308, 0.8472], ["Te", "8b", 0.1647, 0.1718, 0.3714]], "relaxed_in": "r²SCAN+rVV10", "starting_structure": "a calculated one from the Alexandria database"}, "ground_state": {"method": "r²SCAN+rVV10", "program": "our DFT code", "energy_above_hull_meV_per_atom": 114, "magnetic_order": "none"}, "notes_on_the_results": {"notes": ["Part of Ge 4p lies far down, among the s bands, which pull its lower mark down to −12.3 eV, and can pull its centre too, which comes out at −5.15 eV, so neither is given as a value.", "Within 1.5 eV of the Fermi level the density of states, per eV and atom and averaged over about 0.1 eV, is highest (0.77) at +0.40 eV. It stays above half of that from +0.23 to +0.62 eV. Unaveraged, it is under 0.002, as in a gap or a very light band, from about +0.87 to +1.13 eV.", "The remaining notes are on the crystal's structure and ground state.", "Another structure of this formula, one built by analogy with a form of Cu₂GeTe₃, in space group Imm2, lies 16 meV per atom below the crystal.", "The ground state's bands, in r²SCAN+rVV10, touch or overlap only slightly, and that functional can close a real gap.", "Spin–orbit coupling takes the ground state's density of states at the Fermi level from 0.04 to 0.09 per eV per atom."]}, "run_times": {"this_property": ["Our DFT code, r²SCAN+rVV10 single point with density of states (12 atoms, 180 k-points, 900-point k-mesh for the density of states): 2.2 min on 16 vCPUs (Intel Xeon)."]}}